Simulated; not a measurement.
{"formula": "C14H32CaN10O16", "space_group": "P-1", "property": "Bader charges", "method": {"name": "r²SCAN+rVV10, with Bader's analysis of the density", "program": "our DFT code", "known_error": "In our tests on over 100 crystals, our DFT code's and VASP's mean charges of an element differed by 0.01 e in the median, and by about 0.3 e at most, in perchlorates, where our DFT code's match a calculation with all the electrons."}, "notes": ["Sites are numbered by element in the order of the structure's list, and are given only where an element's atoms differ by 0.05 e or more.", "A Bader charge is not an oxidation state: in a salt it's usually smaller, and in an alloy it also counts how the atoms share the space.", "Our own script averages the atoms' charges, and gives any maximum of the density on a bond between two like atoms of a non-metal or metalloid to those atoms."], "caution": "The crystal's structure or ground state is in some doubt; see the notes after the results.", "structure": {"cell": {"a": 7.463, "b": 7.496, "c": 12.379, "alpha": 95.01, "beta": 97.79, "gamma": 109.79}, "sites": [["Ca", "1a", 0, 0, 0], ["C", "2i", 0.1107, 0.0576, 0.3432], ["C", "2i", 0.3145, 0.7173, 0.4868], ["C", "2i", 0.3415, 0.9183, 0.8531], ["C", "2i", 0.3417, 0.2475, 0.5076], ["C", "2i", 0.4419, 0.0622, 0.7809], ["C", "2i", 0.4591, 0.6722, 0.4356], ["C", "2i", 0.4577, 0.1011, 0.3648], ["O", "2i", 0.0582, 0.786, 0.1189], ["O", "2i", 0.1753, 0.4239, 0.7549], ["O", "2i", 0.2104, 0.9502, 0.8951], ["O", "2i", 0.2065, 0.2729, 0.5454], ["O", "2i", 0.2569, 0.2577, 0.11], ["O", "2i", 0.2602, 0.4864, 0.2852], ["O", "2i", 0.2591, 0.6007, 0.0356], ["O", "2i", 0.3966, 0.7787, 0.8677], ["N", "2i", 0.1322, 0.6507, 0.4372], ["N", "2i", 0.3081, 0.1373, 0.4057], ["N", "2i", 0.3595, 0.8286, 0.5843], ["N", "2i", 0.4132, 0.9843, 0.2701], ["N", "2i", 0.4318, 0.5595, 0.3403], ["H", "2i", 0.0371, 0.2884, 0.8389], ["H", "2i", 0.019, 0.1072, 0.3895], ["H", "2i", 0.0307, 0.6861, 0.4717], ["H", "2i", 0.0593, 0.9019, 0.333], ["H", "2i", 0.0961, 0.5715, 0.3614], ["H", "2i", 0.1061, 0.1073, 0.2633], ["H", "2i", 0.1158, 0.6967, 0.0864], ["H", "2i", 0.2593, 0.552, 0.7898], ["H", "2i", 0.238, 0.3902, 0.6963], ["H", "2i", 0.2582, 0.3439, 0.1766], ["H", "2i", 0.2613, 0.4721, 0.0364], ["H", "2i", 0.2744, 0.9274, 0.2272], ["H", "2i", 0.3045, 0.6514, 0.9699], ["H", "2i", 0.3313, 0.0761, 0.7185], ["H", "2i", 0.3833, 0.2409, 0.1215], ["H", "2i", 0.5136, 0.2004, 0.8334]], "relaxed_in": "r²SCAN+rVV10", "starting_structure": "a measured one from the Crystallography Open Database"}, "values": {"mean_charges_e": {"Ca": 1.68, "C": 1.04, "O": -1.2, "N": -1.12, "H": 0.44}, "charges_of_unlike_sites_e": {"C1": 0.29, "C2": 1.23, "C3": 1.76, "C4": 1.43, "C5": 0.33, "C6": 0.51, "C7": 1.7, "O1": -1.31, "O2": -1.26, "O3": -1.32, "O4": -1.25, "O5": -1.31, "O6": -0.61, "O7": -1.26, "O8": -1.29, "N1": -1.32, "N2": -1.28, "N3": -1.31, "N4": -1.31, "N5": -0.35, "H1": 0.65, "H2": 0.1, "H3": 0.5, "H4": 0.07, "H5": 0.52, "H6": 0.08, "H7": 0.65, "H8": 0.63, "H9": 0.62, "H10": 0.64, "H11": 0.62, "H12": 0.51, "H13": 0.64, "H14": 0.09, "H15": 0.64, "H16": 0.14}, "mean_basin_volumes_Å3": {"Ca": 12.0, "C": 6.5, "O": 17.8, "N": 13.5, "H": 3.1}}, "ground_state": {"method": "r²SCAN+rVV10", "program": "our DFT code", "energy_above_hull_meV_per_atom": 170, "magnetic_order": "none"}, "notes_on_the_results": {"notes": ["The basins leave out 3% of the cell, where the density is under 0.001 electrons per bohr³.", "The remaining notes are on the crystal's structure and ground state.", "In our tests on crystals of molecules, so narrow a gap in r²SCAN+rVV10 was typically 25 to 40% narrower than HSE06's, which may itself be too narrow."]}, "run_times": {"this_property": ["Our DFT code, r²SCAN+rVV10 single point with Bader charges (73 atoms, 75 k-points): 48 s on 16 vCPUs (Intel Xeon)."]}}